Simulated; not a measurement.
{"formula": "Be2Si2As3P", "space_group": "C2", "property": "point defect", "of": {"defect": "As vacancy", "site": ["As", "4c", 0.25, 0.2577, 0.7682]}, "method": {"name": "r²SCAN supercell at one k-point, searched from several starting structures in PBEsol, corrected for its size, and set against HSE06's band edges", "program": "VASP 6.6.1, with our DFT code for the band edges and the permittivity, and pydefect 0.10.1 for the correction", "known_error": "Seven anion vacancies' levels were 0.6 eV from measured ones on average; formation energies were 0.5 eV off for Schottky and Frenkel pairs, nearly all in halides, and a like calculation of neutral oxygen vacancies was 0.8 eV off."}, "notes": ["The remaining notes are on the crystal's structure and ground state.", "The gap in r²SCAN is typically 20 to 30% too narrow, by our tests."], "values": {"host_band_gap_eV": 1.6, "stable_charges": [1, 0, -1], "transition_levels": [{"charges": "+1/0", "above_valence_band_eV": 0.78, "below_conduction_band_eV": 0.83}, {"charges": "0/-1", "above_valence_band_eV": 1.38, "below_conduction_band_eV": 0.22}], "formation_energy_with_fermi_level_at_valence_band_top_eV": {"+1": 1.89, "0": 2.67, "-1": 4.05}, "formation_energy_with_fermi_level_in_mid_gap_eV": 2.67, "growth_for_these_energies": {"favours_the_defect": "most", "chemical_potentials_from_elements_at_0_K_eV": {"As": -0.59}, "in_equilibrium_with": ["elemental Be", "elemental Si", "solid BeSiAs₂ from the Materials Project"]}, "opposite_growth": {"chemical_potentials_from_elements_at_0_K_eV": {"As": 0.0}, "in_equilibrium_with": ["elemental As"], "adds_to_formation_energy_eV": 0.59}, "unpaired_electrons": {"+1": 0, "0": 1, "-1": 0}, "capture_of_a_carrier": {"charge_before": 1, "captures": "electron", "zero_phonon_line_eV": 0.83, "relaxation_energy_eV": 0.22, "mean_phonon_energy_meV": 36, "huang_rhys_factor": 6.2, "classical_barrier_to_nonradiative_capture_eV": 0.41, "emission_peak_if_radiative_eV": 0.61, "emission_width_at_300_K_eV": 0.27}}, "structure": {"cell": {"a": 11.766, "b": 5.283, "c": 5.275, "beta": 116.52}, "sites": [["Be", "4c", 0.1219, 0, 0.8638], ["Si", "4c", 0.1232, 0.5138, 0.379], ["As", "2a", 0, 0.2419, 0], ["As", "4c", 0.25, 0.2577, 0.7682], ["P", "2b", 0, 0.7697, 0.5]], "relaxed_in": "r²SCAN", "starting_structure": "a calculated one from the Open Quantum Materials Database"}, "ground_state": {"method": "r²SCAN", "program": "our DFT code", "energy_above_hull_meV_per_atom": 4, "magnetic_order": "none"}, "notes_on_the_results": {"notes": ["Charges from +3 to −1 were calculated, in a supercell of 48 atoms whose images lie 9.9 Å apart. There, at one mean-value k-point, away from Γ, VASP relaxed 13 defect structures with PBEsol, and then, with r²SCAN, the best at each charge that the defect held. A relaxation stops, often at its first step in the second functional, once it is predicted to gain under 4 meV more in the first or 8 meV in the second, and that gain is counted. One that runs out of steps may have up to 50 meV left. The size correction (after Kumagai and Oba) uses a static permittivity of 10.3 to 10.7 by axis. Of two sites it is on the one that is lowest at a charge of +3, by 0.05 eV in PBEsol. Its other charges were started only there, and on another site its levels may differ.", "Aligned by the mean electrostatic potential, HSE06's valence-band top lies 0.26 eV below r²SCAN's, and its conduction-band bottom 0.09 eV above r²SCAN's, whose gap is 1.25 eV with the supercell's settings. Unless it is said below, a deep level stays put while those edges move, so its depth changes by that edge's shift.", "At a charge of +1, its 2 nearest Be (at first 2.25 Å away) move about 0.3 Å outwards, and its 2 nearest Si (at first 2.35 Å away) move about 0.25 Å inwards. At a charge of 0, with one unpaired electron and 52% of the atoms' spin on two Si, its 2 nearest Be (at first 2.25 Å away) move about 0.2 Å outwards, and its 2 nearest Si (at first 2.35 Å away) move about 0.25 Å inwards. At a charge of −1, its 2 nearest Be (at first 2.25 Å away) move by up to 0.2 Å outwards and 0.4 Å inwards, and its 2 nearest Si (at first 2.35 Å away) move about 0.35 Å inwards.", "These energies put the crystal 4 meV per atom above its competing phases of other formulas, which is within the functional's error, so it is taken as level with them, which narrows the chemical potentials' range or fixes them.", "At a charge of +1 the defect can capture an electron from the conduction-band bottom, which frees 0.83 eV. The atoms then move, by 2.1 amu^½ Å in mass-weighted distance, and give 0.22 eV to phonons, so the emission peaks at 0.61 eV. By the forces that set off that motion, the phonons' mean energy is 36 meV, and so the Huang–Rhys factor is 6.2. That makes the band 0.21 eV wide at half its height in the cold, and 0.27 eV at 300 K. The two states' parabolas cross 0.41 eV up, which is the classical barrier to capture without light. Any error in HSE06's gap passes into these energies. Stiff modes rule the phonons' mean energy, so the Huang–Rhys factor is a lower bound. In our tests in GaN, this method's emission peaks were 0.15 to 0.9 eV too low."]}, "run_times": {"this_property": ["Our DFT code, r²SCAN single point (8 atoms, 60 k-points): 9 s on 4 vCPUs (AMD EPYC).", "Our DFT code, HSE06 single point with band energies, 2 runs (8 atoms, 5×5×5 k-mesh, bands at 1 k-point): 63 to 67 s each on 16 vCPUs (AMD EPYC).", "Our DFT code, r²SCAN single point with band energies (8 atoms, 128 k-points, bands at 4 k-points): 13 s on 4 vCPUs (AMD EPYC).", "Our DFT code, r²SCAN DFPT Γ-point phonons, permittivity and Born charges with their ground state (8 atoms, 147 k-points, 9×9×9 k-mesh for the density and further k-points of its own for the field's response): 96 s on 16 vCPUs (AMD EPYC).", "pydefect, finite-size charge corrections, 13 runs: 2 to 3 s each on 4 vCPUs (AMD EPYC), summing to 29 s.", "Its runs, timed or not, include those on the perfect crystal, and any on an element, but not those behind its hull of competing phases."]}}